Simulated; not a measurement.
{"series": "Ti(cyclo[CCHCHCHCH])Cl3* → TiCl3* + cyclo[CCHCHCHCH]*, on the clean faces of conductors", "what_changes": "the face", "about": "These values are gathered from the members' own records, and the series may have further members that aren't given here. A pair of members is compared in the methods that have both. The methods disagree on it if two put it in opposite orders, each by more than any stated margin, and it's otherwise too close to tell if one is within that margin. Signs are counted likewise. A percentage is null where the mean size is within the margin. Agreement between methods doesn't show that they're right.", "quantities": [{"quantity": "the reaction's energy, in eV", "methods_and_checks": ["Plane-wave PAW DFT. rev-vdW-DF2 made the structures and vibrations, from starts that learned potentials proposed, and r²SCAN+rVV10, optB88-vdW and RPBE are single points on those structures. optB88-vdW is close kin to rev-vdW-DF2, so their agreement shows little, and RPBE has no dispersion, so it binds large fragments too weakly. A star marks what is adsorbed. Each fragment is alone in its cell on a clean face, where a film that grows is crowded and rough. Energies are electronic, with no zero-point energy unless they say so. Against 9 binding energies of H, O and small molecules on Ru, Rh and Ir, derived from measurements, the mean absolute error was 0.33 eV (29% of the mean size) in rev-vdW-DF2, 0.49 (43%) in r²SCAN+rVV10, 0.33 (29%) in optB88-vdW and 0.29 (25%) in RPBE. In rev-vdW-DF2, all of them were too strong. RPBE's error is mostly that of NH₃ and two alkanes, which it binds too weakly or not at all. In rev-vdW-DF2, 7 differences between them of over 0.2 eV (0.61 on average) were 25% off, and 100% had the right sign. So rev-vdW-DF2 missed our pass mark (0.2 eV and 25%, with differences under 50% off and 85% right in sign). Trends between faces are barely tested. No measured case had a halogen, a precursor or a large ligand, or was on Mo or a compound. In all 26 whole reactions that were checked against tabulated enthalpies (of metal halides, carbonyls and RuO₄), all four methods put the way from the gaseous precursor to the film too far uphill, by a mean 1.6 to 1.9 eV a molecule (47% to 57% of the mean size). Their spread doesn't show this error, and how it's shared among the steps is unknown."], "members": [{"member": "Al₃Ti(110)", "note": "TiCl3* has a moment in r²SCAN+rVV10 that differs from rev-vdW-DF2's by over 2 μB, so that energy may include the slab's own magnetism.", "rev-vdW-DF2": 0.63, "r²SCAN+rVV10": 0.55, "optB88-vdW": 0.61, "RPBE": 0.43}, {"member": "C49-TiSi₂(021)", "note": "TiCl3* moves an atom of the slab by 1.33 Å, so it doesn't simply lie on the face as that was cut.", "rev-vdW-DF2": 0.06, "r²SCAN+rVV10": 0.08, "optB88-vdW": 0.22, "RPBE": 0.94}, {"member": "C54-TiSi₂(111)", "note": "cyclo[CCHCHCHCH]* moves an atom of the slab by 1.14 Å, so it doesn't simply lie on the face as that was cut.", "rev-vdW-DF2": 0.33, "r²SCAN+rVV10": 0.52, "optB88-vdW": 0.39, "RPBE": 0.76}, {"member": "C54-TiSi₂(131)", "note": "Ti(cyclo[CCHCHCHCH])Cl3* has a ring that lies on the slab, and holds its Ti by only one carbon, so it's well on the way to splitting. ", "rev-vdW-DF2": -1.4, "r²SCAN+rVV10": -1.44, "optB88-vdW": -1.47, "RPBE": -1.82}, {"member": "TiN(100)", "rev-vdW-DF2": 1.65, "r²SCAN+rVV10": 1.6, "optB88-vdW": 1.64, "RPBE": 1.39}, {"member": "TiSi(210)", "note": "Ti(cyclo[CCHCHCHCH])Cl3* is 0.19 eV higher in rev-vdW-DF2 in the lowest pose found with no bond past the usual limit.", "rev-vdW-DF2": -0.08, "r²SCAN+rVV10": -0.13, "optB88-vdW": -0.07, "RPBE": -0.3}, {"member": "Ti₅Si₃(0001)", "note": "Ti(cyclo[CCHCHCHCH])Cl3* has no spin in r²SCAN+rVV10, which would make the slab a stronger magnet. Its energy includes rev-vdW-DF2's change with spin less the clean slab's, of -0.04 eV. Ti(cyclo[CCHCHCHCH])Cl3* had the program's warning on its electronic state: changed order, unconfirmed state. Ti(cyclo[CCHCHCHCH])Cl3* is 0.88 eV higher in rev-vdW-DF2 in the lowest pose found with no bond past the usual limit. TiCl3* has no spin in r²SCAN+rVV10, which would make the slab a stronger magnet. Its energy includes rev-vdW-DF2's change with spin less the clean slab's, of -0.03 eV. TiCl3* had the program's warning on its electronic state: changed order, unconfirmed state. cyclo[CCHCHCHCH]* has no spin in r²SCAN+rVV10, which would make the slab a stronger magnet. Its energy includes rev-vdW-DF2's change with spin less the clean slab's, of -0.02 eV. cyclo[CCHCHCHCH]* had the program's warning on its electronic state: unconfirmed state.", "rev-vdW-DF2": -0.47, "r²SCAN+rVV10": -0.54, "optB88-vdW": -0.46, "RPBE": -0.67}, {"member": "γ-TiAl(110)", "note": "TiCl3* has a moment, but r²SCAN+rVV10 would make the whole slab a magnet. So that method ran without spin, and its energy includes rev-vdW-DF2's change with spin, of -0.01 eV. TiCl3* has a moment in RPBE that differs from rev-vdW-DF2's by over 2 μB, so that energy may include the slab's own magnetism.", "rev-vdW-DF2": 0.41, "r²SCAN+rVV10": 0.52, "optB88-vdW": 0.5, "RPBE": 0.57}], "agreement": {"margin": 0.05, "all methods but RPBE": {"on_each_member's_sign": {"agree": 8, "disagree": 0}, "on_each_pair's_order": {"agree": 25, "disagree": 0, "too_close_to_tell": 3}}, "all methods": {"on_each_member's_sign": {"agree": 8, "disagree": 0}, "on_each_pair's_order": {"agree": 22, "disagree": 6}}, "r²SCAN+rVV10 against rev-vdW-DF2": {"on_each_member's_sign": {"agree": 8, "disagree": 0}, "on_each_pair's_order": {"agree": 25, "disagree": 0, "too_close_to_tell": 3}, "mean_difference": 0.00375, "mean_absolute_difference_as_percent_of_the_mean_size": 12.1, "mean_absolute_difference_in_changes_between_members_as_percent_of_their_mean_size": 10.5}, "optB88-vdW against rev-vdW-DF2": {"on_each_member's_sign": {"agree": 8, "disagree": 0}, "on_each_pair's_order": {"agree": 28, "disagree": 0}, "mean_difference": 0.0287, "mean_absolute_difference_as_percent_of_the_mean_size": 8.5, "mean_absolute_difference_in_changes_between_members_as_percent_of_their_mean_size": 8.3}, "RPBE against rev-vdW-DF2": {"on_each_member's_sign": {"agree": 8, "disagree": 0}, "on_each_pair's_order": {"agree": 22, "disagree": 6}, "mean_difference": 0.0212, "mean_absolute_difference_as_percent_of_the_mean_size": 55.1, "mean_absolute_difference_in_changes_between_members_as_percent_of_their_mean_size": 47.9}}}, {"quantity": "the barrier, as the rise from the reactants to the highest of them, the top and the products, in eV", "methods_and_checks": ["Plane-wave PAW DFT. rev-vdW-DF2 made the structures and vibrations, from starts that learned potentials proposed, and r²SCAN+rVV10, optB88-vdW and RPBE are single points on those structures. optB88-vdW is close kin to rev-vdW-DF2, so their agreement shows little, and RPBE has no dispersion, so it binds large fragments too weakly. A star marks what is adsorbed. Each fragment is alone in its cell on a clean face, where a film that grows is crowded and rough. Energies are electronic, with no zero-point energy unless they say so. Against 15 barriers of small molecules on Ru, Rh, Ir and NiAl, derived from measurements (three are those of functionals that match molecular beams, one of them RPBE), the mean absolute error was 0.41 eV (46% of the mean size) in rev-vdW-DF2, 0.50 (55%) in r²SCAN+rVV10, 0.35 (39%) in optB88-vdW and 0.16 (18%) in RPBE. On average rev-vdW-DF2 put the 7 from the gas 0.56 eV (77%) too low, the 5 splittings on the surface 0.29 eV (31%) too low and the 3 recombinations 0.28 eV (22%) too high. In rev-vdW-DF2, 29 differences between them of over 0.2 eV (0.87 on average) were 58% off, and 86% had the right sign. So rev-vdW-DF2 missed our pass mark (0.2 eV and 25%, with differences under 50% off and 85% right in sign). RPBE met it. Trends between faces are barely tested. No measured case had a halogen, a precursor or a large ligand, or was on Mo or a silicide. In all 26 whole reactions that were checked against tabulated enthalpies (of metal halides, carbonyls and RuO₄), all four methods put the way from the gaseous precursor to the film too far uphill, by a mean 1.6 to 1.9 eV a molecule (47% to 57% of the mean size). Their spread doesn't show this error, and how it's shared among the steps is unknown."], "members": [{"member": "Al₃Ti(110)", "note": "TiCl3* has a moment in r²SCAN+rVV10 that differs from rev-vdW-DF2's by over 2 μB, so that energy may include the slab's own magnetism.", "rev-vdW-DF2": 0.67, "r²SCAN+rVV10": 0.7, "optB88-vdW": 0.66, "RPBE": 0.57}, {"member": "C49-TiSi₂(021)", "note": "The reactants are still whole on both sides of this saddle, so it only changes how they're bound. TiCl3* moves an atom of the slab by 1.33 Å, so it doesn't simply lie on the face as that was cut. On a rigid slab the saddle has no imaginary mode, so its lowest one is left out of the rates. ", "rev-vdW-DF2": 1.2, "r²SCAN+rVV10": 1.3, "optB88-vdW": 1.18, "RPBE": 1.45}, {"member": "C54-TiSi₂(111)", "note": "cyclo[CCHCHCHCH]* moves an atom of the slab by 1.14 Å, so it doesn't simply lie on the face as that was cut.", "rev-vdW-DF2": 1.1, "r²SCAN+rVV10": 1.28, "optB88-vdW": 1.17, "RPBE": 1.6}, {"member": "C54-TiSi₂(131)", "note": "The saddle's mode hardly changes the reacting Ti–C distance, so it's mainly another motion, such as a turn, a slide or an approach to the slab. Ti(cyclo[CCHCHCHCH])Cl3* has a ring that lies on the slab, and holds its Ti by only one carbon, so it's well on the way to splitting. On a rigid slab the saddle has no imaginary mode, so its lowest one is left out of the rates. ", "rev-vdW-DF2": 1.08, "r²SCAN+rVV10": 1.22, "optB88-vdW": 1.11, "RPBE": 1.22}, {"member": "TiN(100)", "rev-vdW-DF2": 1.99, "r²SCAN+rVV10": 2.25, "optB88-vdW": 2.1, "RPBE": 1.92}, {"member": "TiSi(210)", "note": "The Ti–C distance is already 2.79 Å in the minimum before this saddle, as such a bond is stretched in the reactant too. Ti(cyclo[CCHCHCHCH])Cl3* is 0.19 eV higher in rev-vdW-DF2 in the lowest pose found with no bond past the usual limit.", "rev-vdW-DF2": 0.18, "r²SCAN+rVV10": 0.18, "optB88-vdW": 0.15, "RPBE": 0.02}, {"member": "Ti₅Si₃(0001)", "note": "The Ti–C distance is already 2.69 Å in the minimum before this saddle, as such a bond is stretched in the reactant too. Ti(cyclo[CCHCHCHCH])Cl3* has no spin in r²SCAN+rVV10, which would make the slab a stronger magnet. Its energy includes rev-vdW-DF2's change with spin less the clean slab's, of -0.04 eV. Ti(cyclo[CCHCHCHCH])Cl3* had the program's warning on its electronic state: changed order, unconfirmed state. Ti(cyclo[CCHCHCHCH])Cl3* is 0.88 eV higher in rev-vdW-DF2 in the lowest pose found with no bond past the usual limit. TiCl3* has no spin in r²SCAN+rVV10, which would make the slab a stronger magnet. Its energy includes rev-vdW-DF2's change with spin less the clean slab's, of -0.03 eV. TiCl3* had the program's warning on its electronic state: changed order, unconfirmed state. cyclo[CCHCHCHCH]* has no spin in r²SCAN+rVV10, which would make the slab a stronger magnet. Its energy includes rev-vdW-DF2's change with spin less the clean slab's, of -0.02 eV. cyclo[CCHCHCHCH]* had the program's warning on its electronic state: unconfirmed state. The top has no spin in r²SCAN+rVV10, which would make the slab a stronger magnet. Its energy includes rev-vdW-DF2's change with spin less the clean slab's, of -0.04 eV. The top had the program's warning on its electronic state: changed order, unconfirmed state.", "rev-vdW-DF2": 0.37, "r²SCAN+rVV10": 0.39, "optB88-vdW": 0.31, "RPBE": 0.25}, {"member": "γ-TiAl(110)", "note": "TiCl3* has a moment, but r²SCAN+rVV10 would make the whole slab a magnet. So that method ran without spin, and its energy includes rev-vdW-DF2's change with spin, of -0.01 eV. TiCl3* has a moment in RPBE that differs from rev-vdW-DF2's by over 2 μB, so that energy may include the slab's own magnetism.", "rev-vdW-DF2": 0.58, "r²SCAN+rVV10": 0.64, "optB88-vdW": 0.56, "RPBE": 0.57}], "agreement": {"margin": 0.05, "all methods but RPBE": {"on_each_member's_sign": {"agree": 8, "disagree": 0}, "on_each_pair's_order": {"agree": 26, "disagree": 0, "too_close_to_tell": 2}}, "all methods": {"on_each_member's_sign": {"agree": 7, "disagree": 0, "too_close_to_tell": 1}, "on_each_pair's_order": {"agree": 25, "disagree": 1, "too_close_to_tell": 2}}, "r²SCAN+rVV10 against rev-vdW-DF2": {"on_each_member's_sign": {"agree": 8, "disagree": 0}, "on_each_pair's_order": {"agree": 26, "disagree": 0, "too_close_to_tell": 2}, "mean_difference": 0.0987, "mean_absolute_difference_as_percent_of_the_mean_size": 11.0, "mean_absolute_difference_in_changes_between_members_as_percent_of_their_mean_size": 15.9}, "optB88-vdW against rev-vdW-DF2": {"on_each_member's_sign": {"agree": 8, "disagree": 0}, "on_each_pair's_order": {"agree": 26, "disagree": 0, "too_close_to_tell": 2}, "mean_difference": 0.00875, "mean_absolute_difference_as_percent_of_the_mean_size": 4.9, "mean_absolute_difference_in_changes_between_members_as_percent_of_their_mean_size": 9.8}, "RPBE against rev-vdW-DF2": {"on_each_member's_sign": {"agree": 7, "disagree": 0, "too_close_to_tell": 1}, "on_each_pair's_order": {"agree": 25, "disagree": 1, "too_close_to_tell": 2}, "mean_difference": 0.0537, "mean_absolute_difference_as_percent_of_the_mean_size": 18.8, "mean_absolute_difference_in_changes_between_members_as_percent_of_their_mean_size": 38.6}}}]}